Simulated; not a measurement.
{"formula": "TbHP4O12", "space_group": "P2_1/c", "property": "electric field gradients and quadrupole couplings", "method": {"name": "r²SCAN", "program": "our DFT code", "known_error": "In our tests on 74 crystals, 83 quadrupole couplings of various elements lay typically 10% from the measured ones, and within 25% four times in five, though small ones can be far off."}, "notes": ["The gradients are for atoms at rest. Vzz is the tensor's principal value of largest size. A coupling is the size of eQVzz/h, for the isotope's tabulated quadrupole moment Q (Stone, IAEA, INDC(NDS)-0833, 2021). A site's number counts its element's sites in the structure's order.", "Our tests had no ²H. Where water or a CH₃, NH₃ or NH₄ group turns, a measured coupling is an average, and can be far smaller.", "Any hyperfine field from the 4f moments of Tb is left out.", "The remaining notes are on the crystal's structure and ground state.", "Tb is calculated as trivalent, with its 4f electrons held in the core, so their moment and levels are left out. Its PAW file is pslibrary's, regenerated with an added f projector that was set by agreement with VASP.", "Tb's filled 4f level can really lie above the anions' bands, and narrow the gap greatly.", "The gap in r²SCAN is usually too narrow, unless a real 4f level lies inside it."], "caution": "Some of these results are doubtful; see the notes after them.", "values": {"sites": {"Tb": {"Vzz_1e21_V_per_m2": null}, "H": {"Vzz_1e21_V_per_m2": 2.65, "asymmetry": 0.15, "isotope": "2H", "quadrupole_coupling_size_MHz": 0.183, "highest_NQR_line_MHz": 0.144}, "P1": {"Vzz_1e21_V_per_m2": -7.35, "asymmetry": 0.5}, "P2": {"Vzz_1e21_V_per_m2": -6.15, "asymmetry": 0.65}, "P3": {"Vzz_1e21_V_per_m2": -8.11, "asymmetry": 0.5}, "P4": {"Vzz_1e21_V_per_m2": -4.62, "asymmetry": 0.82}, "O1": {"Vzz_1e21_V_per_m2": 13.6, "asymmetry": 0.33, "Vzz_axis": "at 23° to its shortest bond (to P)", "isotope": "17O", "quadrupole_coupling_size_MHz": 8.44, "highest_NQR_line_MHz": 2.48}, "O2": {"Vzz_1e21_V_per_m2": 13.4, "asymmetry": 0.37, "Vzz_axis": "at 24° to its shortest bond (to P)", "isotope": "17O", "quadrupole_coupling_size_MHz": 8.27, "highest_NQR_line_MHz": 2.42}, "O3": {"Vzz_1e21_V_per_m2": 8.34, "asymmetry": 0.12, "Vzz_axis": "towards a neighbouring P", "isotope": "17O", "quadrupole_coupling_size_MHz": 5.16, "highest_NQR_line_MHz": 1.54}, "O4": {"Vzz_1e21_V_per_m2": 8.55, "asymmetry": 0.03, "Vzz_axis": "towards a neighbouring P", "isotope": "17O", "quadrupole_coupling_size_MHz": 5.29, "highest_NQR_line_MHz": 1.59}, "O5": {"Vzz_1e21_V_per_m2": 8.69, "asymmetry": 0.18, "Vzz_axis": "towards a neighbouring P", "isotope": "17O", "quadrupole_coupling_size_MHz": 5.38, "highest_NQR_line_MHz": 1.6}, "O6": {"Vzz_1e21_V_per_m2": 8.61, "asymmetry": 0.35, "Vzz_axis": "towards a neighbouring P", "isotope": "17O", "quadrupole_coupling_size_MHz": 5.33, "highest_NQR_line_MHz": 1.56}, "O7": {"Vzz_1e21_V_per_m2": 8.22, "asymmetry": 0.22, "Vzz_axis": "towards a neighbouring P", "isotope": "17O", "quadrupole_coupling_size_MHz": 5.09, "highest_NQR_line_MHz": 1.51}, "O8": {"Vzz_1e21_V_per_m2": 8.89, "asymmetry": 0.08, "Vzz_axis": "towards a neighbouring P", "isotope": "17O", "quadrupole_coupling_size_MHz": 5.5, "highest_NQR_line_MHz": 1.65}, "O9": {"Vzz_1e21_V_per_m2": 11.6, "asymmetry": 0.76, "Vzz_axis": "at 37° to the line to its nearest atom, an H", "isotope": "17O", "quadrupole_coupling_size_MHz": 7.19, "highest_NQR_line_MHz": 1.98}, "O10": {"Vzz_1e21_V_per_m2": 8.83, "asymmetry": 0.1, "Vzz_axis": "towards a neighbouring P", "isotope": "17O", "quadrupole_coupling_size_MHz": 5.47, "highest_NQR_line_MHz": 1.64}, "O11": {"Vzz_1e21_V_per_m2": 14.0, "asymmetry": 0.38, "Vzz_axis": "at 21° to its shortest bond (to P)", "isotope": "17O", "quadrupole_coupling_size_MHz": 8.67, "highest_NQR_line_MHz": 2.53}, "O12": {"Vzz_1e21_V_per_m2": 13.9, "asymmetry": 0.39, "Vzz_axis": "at 22° to its shortest bond (to P)", "isotope": "17O", "quadrupole_coupling_size_MHz": 8.61, "highest_NQR_line_MHz": 2.51}}}, "structure": {"cell": {"a": 13.694, "b": 7.142, "c": 9.68, "beta": 101.39}, "sites": [["Tb", "4e", 0.23, 0.0577, 0.0601], ["H", "4e", 0.2898, 0.6378, 0.9461], ["P", "4e", 0.0941, 0.1022, 0.7121], ["P", "4e", 0.1122, 0.7128, 0.7949], ["P", "4e", 0.3995, 0.15, 0.8106], ["P", "4e", 0.4011, 0.6788, 0.1267], ["O", "4e", 0.0149, 0.6755, 0.8572], ["O", "4e", 0.0813, 0.619, 0.1876], ["O", "4e", 0.1156, 0.1414, 0.8664], ["O", "4e", 0.1347, 0.5497, 0.7106], ["O", "4e", 0.1628, 0.1697, 0.6225], ["O", "4e", 0.1912, 0.7269, 0.4174], ["O", "4e", 0.3342, 0.6846, 0.675], ["O", "4e", 0.3385, 0.0782, 0.9092], ["O", "4e", 0.3544, 0.5753, 0.9897], ["O", "4e", 0.3591, 0.2124, 0.2002], ["O", "4e", 0.4444, 0.5261, 0.2388], ["O", "4e", 0.4992, 0.729, 0.5948]], "relaxed_in": "r²SCAN", "starting_structure": "a measured one from the Crystallography Open Database"}, "ground_state": {"method": "r²SCAN", "program": "our DFT code", "energy_above_hull_meV_per_atom": 0, "magnetic_order_without_4f_moments": "none"}, "notes_on_the_results": {"notes": ["In 10²¹ V/m², Vzz comes out as +8.38 (asymmetry 0.33) at Tb. That isn't given as a value, since the 4f electrons are frozen as a round shell, which leaves out their own gradient.", "By Löwdin's projections, O1's p orbital along the axis of Vzz holds 1.47 electrons, and the two across it 1.81 each on average; O11's p orbital along the axis of Vzz holds 1.48 electrons, and the two across it 1.81 each on average; O12's p orbital along the axis of Vzz holds 1.47 electrons, and the two across it 1.81 each on average. These counts move charge from anions to cations, so they compare only between sites with like neighbours, and to about 0.03 electron. In our tests such counts followed large changes of a gradient, but not always those of about 10%.", "Where the asymmetry is near 1, Vzz's sign and axis say little."]}, "run_times": {"this_property": ["Our DFT code, r²SCAN single point with electric field gradients (72 atoms, 50 k-points): 50 s on 16 vCPUs (AMD EPYC).", "Our DFT code, r²SCAN single point (72 atoms, 50 k-points): 71 s on 16 vCPUs (AMD EPYC).", "Together these used 32 vCPU-minutes."]}}